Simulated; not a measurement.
{"formula": "FeNi5", "space_group": "Cmmm", "property": "surface energy and work function", "of": {"face": "(1 3 1)", "termination": "FeNi5, with FeNi5 at 2.02 Å beneath it as cut"}, "method": {"name": "r²SCAN on a slab", "program": "dft", "known_error": "In our r²SCAN tests on four faces of Fe and Ni, work functions were 0.25 to 1.0 eV too low, and Fe's mean surface energy matched measurement; other magnets' are untested."}, "notes": ["The slab was started in the crystal's magnetic order, and no other was tried at the face.", "The surface stress is rough: in our test on one face of a metal, it went from 0.8 to 1.9 N/m with the mesh and the thickness.", "The moments are sizes, for each element's outermost atoms, however deep those lie. Each is within a sphere whose radius is about 0.4 of its atom's shortest bond, so a change in that bond at the face changes the value by that alone.", "The cut breaks 37.7 Ni–Ni (2.46 to 2.50 Å) and 18.8 Fe–Ni (2.46 to 2.48 Å) bonds per nm², for the two new faces together.", "The slab is bare and stoichiometric. A learned potential (PET-OMat) chose its cut and starting positions, from which r²SCAN relaxed it. A reconstruction may have been missed, and no other thickness was tried.", "The remaining notes are on the crystal's structure and ground state.", "r²SCAN puts the magnetic metals Cr, Fe and Co too low in energy beside many of their compounds, so one that has been made can seem unstable, most of all where that element is among its competing phases.", "r²SCAN can give a metal moments that are too large, or that the real one lacks, and can choose the wrong order."], "structure": {"cell": {"a": 3.505, "b": 10.454, "c": 3.514}, "sites": [["Fe", "2a", 0, 0, 0], ["Ni", "2c", 0.5, 0, 0.5], ["Ni", "4i", 0, 0.335, 0], ["Ni", "4j", 0, 0.1676, 0.5]], "relaxed_in": "r²SCAN", "starting_structure": "a calculated one from the Alexandria database", "slab": {"atoms": 36, "thickness_A": 12.1, "surface_cell": {"a": 4.96, "b": 6.54, "gamma": 101.0}}}, "values": {"surface_energy_J_per_m2": 2.23, "work_function_eV": 4.98, "tensile_surface_stress_averaged_over_directions_N_per_m": 2.3, "outer_atoms_move_out_from_slab_middle_A": {"Ni": -0.04, "Fe": -0.01}, "moment_within_spheres_of_topmost_atoms_μB": {"Ni": 0.83, "Fe": 3.23}, "their_moment_within_spheres_in_the_crystal_μB": {"Ni": 0.79, "Fe": 3.14}}, "ground_state": {"method": "r²SCAN", "program": "dft", "energy_above_hull_meV_per_atom": 3, "magnetic_order": "ferromagnetic"}, "run_times": {"this_property": ["The learned potential PET-OMat, first guess at the structure, which DFT may not use (6 atoms): 11 s on 4 vCPUs (AMD EPYC).", "The learned potential PET-OMat, screening and relaxations of candidate slabs, 3 runs (at most 96 atoms): from 32 s (1 face) to 2.4 min (13 faces) on 16 vCPUs (AMD EPYC), summing to 3.6 min.", "r²SCAN relaxation in a fixed cell, 3 runs (spin-polarised, cell with vacuum, 4 steps): from 28 s (12 atoms, 121 k-points) to 2.9 min (36 atoms, 48 k-points) on 16 vCPUs (AMD EPYC), summing to 4.6 min.", "r²SCAN single point, 6 runs (spin-polarised): from 27 s (6 atoms, 4,864 k-points) to 2.8 min (36 atoms, 99 k-points, cell with vacuum) on 16 vCPUs (AMD EPYC), summing to 7.4 min.", "Together these used 4.2 vCPU-hours.", "These runs were for 3 cuts of its faces together."]}}